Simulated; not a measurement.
{"step": "CHCCHCCHO* → CHCCHCCH* + O*", "face": "Rh(100)", "about": "Part of a network of reactions for the thermal atomic layer deposition of Rh on itself. The slab was cut from the crystal at rev-vdW-DF2's lattice (a = 3.811 Å), and is 7.6 Å thick, with its lowest 60% of atoms held. In rev-vdW-DF2 its surface energy is 14% above that of the lowest face that was tried, (111). In rev-vdW-DF2's tests of this slab with Cl, CO and an adatom, a finer k-mesh than the energies' moved an energy of adsorption by up to 0.01 eV (0.6%), a wider cell (where the site was the same) by 0.007 eV (0.4%), and more held layers by 0.02 eV (1.1%), where the percentages are of those energies' mean size.", "method": "Plane-wave PAW DFT in our DFT code. rev-vdW-DF2 made the structures and vibrations, from starts that learned potentials proposed, and r²SCAN+rVV10, optB88-vdW and RPBE are single points on those structures. optB88-vdW is close kin to rev-vdW-DF2, so their agreement shows little, and RPBE has no dispersion, so it binds large fragments too weakly. A star marks what is adsorbed. Each fragment is alone in its cell on a clean face, where a film that grows is crowded and rough. Energies are electronic, with no zero-point energy unless they say so. The slab is Rh80, with its lowest 48 atoms held, in a cell of 1.16 nm² by 25 Å, with a dipole correction. Its k-mesh is 2×2 shifted for structures and 3×3 for energies, which are extrapolated from a Gaussian smearing of 0.2 eV. Each energy had a search for lower electronic states. rev-vdW-DF2's also tested for a magnet, and the other methods have spin only where it found one. Wavenumbers are with the slab held still, so by the reduced mass the stretch of a bond to one of its atoms is too low, by up to about half where that atom is much the lighter. Reactants and products are each at their lowest found, and apart, from runs that aren't among those timed here. Atoms count as bonded within 1.22 times the sum of their covalent radii plus 0.1 Å, and hollows of different stacking aren't told apart.", "search": "The learned potential PET-MAD began 18 scans and 40 guesses with the bonds half made, and refined the lowest, which it also tried at 24 other places. Another learned potential climbed from 32 copies of the lowest tops. DFT tried 2 of the lowest paths, and a lower one may exist. Moves between sites and conformers are taken to be faster than the step. One calculator jumped between all these structures, which is the likely cause of any warning on its trajectory's energy.", "known_errors": ["Against 15 barriers of small molecules on Ru, Rh, Ir and NiAl, derived from measurements (three are those of functionals that match molecular beams, one of them RPBE), the mean absolute error was 0.41 eV (46% of the mean size) in rev-vdW-DF2, 0.50 (55%) in r²SCAN+rVV10, 0.35 (39%) in optB88-vdW and 0.16 (18%) in RPBE. On average rev-vdW-DF2 put the 7 from the gas 0.56 eV (77%) too low, the 5 splittings on the surface 0.29 eV (31%) too low and the 3 recombinations 0.28 eV (22%) too high. In rev-vdW-DF2, 29 differences between them of over 0.2 eV (0.87 on average) were 58% off, and 86% had the right sign. So rev-vdW-DF2 missed our pass mark (0.2 eV and 25%, with differences under 50% off and 85% right in sign). RPBE met it. Trends between faces are barely tested. No measured case had a halogen, a precursor or a large ligand, or was on Mo or a silicide.", "A random 162 steps were searched again on PET-MAD alone, about three times as hard and from another seed. In rev-vdW-DF2 its top was over 0.1 eV lower (about 14% of a typical barrier) in 24, and that much higher in 11. Only 10 of the lower ones were converged saddles that lead to the products, and those were at most 0.5 eV lower.", "As a test of the program alone, VASP made r²SCAN+rVV10 single points on the same structures for 1099 steps of smaller fragments without spin. Its barriers differed from our DFT code's by a mean 0.004 eV (0.6% of their mean size), and by at most 0.03."], "outcome": "The top is a saddle that was converged on DFT's forces, with a negative curvature along its mode. DFT relaxations from its two sides gave the structures before and after it. Those could stop at 0.05 eV/Å, so either may be a shelf and no true minimum.", "top_above_the_reactants_eV": {"rev-vdW-DF2": 1.11, "r²SCAN+rVV10": 1.23, "optB88-vdW": 1.09, "RPBE": 1.12, "range": "0.14 eV, 12% of their mean size (0.14 eV without RPBE)"}, "reaction_energy_eV": {"rev-vdW-DF2": 0.23, "r²SCAN+rVV10": 0.18, "optB88-vdW": 0.25, "RPBE": 0.25, "range": "0.07 eV, 31% of their mean size (0.07 eV without RPBE)", "signs": "agree"}, "rates": {"about": "By transition-state theory, at kT/h over the highest in free energy of the top and the two sides, with no tunnelling, diffusion or count of equivalent paths. Where two fragments meet, a constant is per site, and is to be multiplied by both coverages. The adsorbate's atoms vibrate harmonically on a rigid slab, with imaginary modes and those under 50 cm⁻¹ raised to that, which understates the entropy of what is loosely bound.", "°C": [200, 300, 400], "forward": {"rev-vdW-DF2_zero_point_change_to_the_top_eV": -0.07, "rev-vdW-DF2_prefactor_over_the_top_at_300_°C_per_s": "7.9e+12", "log10_rate_constant_per_s": {"rev-vdW-DF2": [1.8, 3.8, 5.2], "r²SCAN+rVV10": [0.5, 2.7, 4.3], "optB88-vdW": [1.9, 3.9, 5.3], "RPBE": [1.7, 3.7, 5.1], "range": [1.4, 1.2, 1.0], "range_without_RPBE": [1.4, 1.2, 1.0]}}, "backward": {"rev-vdW-DF2_zero_point_change_to_the_top_eV": 0.0, "rev-vdW-DF2_prefactor_over_the_top_at_300_°C_per_s": "2.5e+12", "log10_rate_constant_per_s": {"rev-vdW-DF2": [3.0, 4.6, 5.8], "r²SCAN+rVV10": [1.2, 3.2, 4.5], "optB88-vdW": [3.4, 5.0, 6.1], "RPBE": [3.2, 4.8, 5.9], "range": [2.2, 1.8, 1.6], "range_without_RPBE": [2.2, 1.8, 1.6]}}}, "in_rev-vdW-DF2": {"apart": {"CHCCHCCHO*": "C to 2 Rh (×3); C to 1 Rh (×2); O to 2 Rh", "CHCCHCCH*": "C to 2 Rh (×4); C to 1 Rh", "O*": "O to 4 Rh"}, "along_the_path": {"before": {"eV_against_the_top_on_the_structures_mesh": -0.95, "parting_C7–O9_Å": 1.37, "bonded": "C to 2 Rh (×3); C to 1 Rh (×2); O to 2 Rh"}, "top": {"eV_against_the_top_on_the_structures_mesh": 0.0, "parting_C7–O9_Å": 2.07, "bonded": "C to 2 Rh (×3); C to 1 Rh (×2); O to 2 Rh"}, "after": {"eV_against_the_top_on_the_structures_mesh": -0.56, "parting_C7–O9_Å": 2.67, "bonded": "C to 2 Rh (×4); C to 1 Rh; O to 2 Rh"}}, "at_the_top": {"bonds_to_the_slab_Å": {"C1–Rh(s)": [2.1, 2.11], "C3–Rh(s)": [2.0, 2.08], "C4–Rh(s)": [2.23], "C6–Rh(s)": [2.04, 2.16], "C7–Rh(s)": [1.98], "O9–Rh(s)": [1.96, 1.96]}, "own_bonds_Å": {"C1–H2": 1.1, "C1–C3": 1.43, "C3–C4": 1.43, "C4–H5": 1.1, "C4–C6": 1.47, "C6–C7": 1.36, "C7–H8": 1.09}, "bader_charge_e": -1.12, "bader_charges_e": {"C1": -0.21, "H2": 0.07, "C3": -0.21, "C4": -0.03, "H5": 0.07, "C6": -0.19, "C7": -0.04, "H8": 0.13, "O9": -0.73}, "work_function_eV": {"clean": 5.37, "with_it": 4.88}, "d_band_centre_of_the_bonded_atoms_when_clean_eV": -1.69, "largest_move_of_a_slab_atom_Å": 0.19, "wavenumbers_cm-1": "345i 177 256 275 317 350 375 423 435 440 466 486 529 576 675 758 783 882 939 968 1019 1190 1336 1417 2949 3010 3130", "structure_Å": "C1 0.00 0.00 1.50; H2 0.00 0.52 2.47; C3 0.06 -1.43 1.40; C4 -0.59 -2.57 1.98; H5 -1.26 -2.49 2.84; C6 -0.18 -3.92 1.55; C7 0.58 -4.98 1.93; H8 1.00 -5.38 2.85; O9 -0.02 -6.90 1.46; Rh(s) -1.34 0.82 0.09; Rh(s) 1.30 0.83 0.08; Rh(s) -1.48 -1.84 0.06; Rh(s) 1.42 -1.81 -0.01; Rh(s) -1.43 -4.47 0.03; Rh(s) 1.37 -4.51 0.18; Rh(s) -1.42 -7.19 0.12; Rh(s) 1.38 -7.20 0.12"}}, "run_times": ["a search for a fragment's poses with the learned potential PET-MAD (89 atoms): 691 s on 16 vCPUs (AMD EPYC).", "a search for a step's saddles with the learned potential PET-MAD (89 atoms): 402 s on 16 vCPUs (AMD EPYC).", "rev-vdW-DF2 search for a saddle and its ends in our DFT code, with the learned potential PET-MAD choosing the steps (89 atoms): 850 s on 16 vCPUs (AMD EPYC).", "rev-vdW-DF2 relaxation of a slab in our DFT code (80 atoms): 67 s on 16 vCPUs (Intel Xeon).", "rev-vdW-DF2 single point on a slab in our DFT code, with a search for lower electronic states, 3 runs (80 to 89 atoms): 36 to 848 s each on 16 vCPUs (AMD EPYC, Intel Xeon).", "r²SCAN+rVV10 single point on a slab in our DFT code, with a search for lower electronic states, 2 runs (80 to 89 atoms): 157 to 191 s each on 16 vCPUs (AMD EPYC).", "optB88-vdW single point on a slab in our DFT code, with a search for lower electronic states, 2 runs (80 to 89 atoms): 129 to 146 s each on 16 vCPUs (Intel Xeon).", "RPBE single point on a slab in our DFT code, with a search for lower electronic states, 2 runs (80 to 89 atoms): 62 to 153 s each on 16 vCPUs (AMD EPYC, Intel Xeon).", "searches for saddles and their ends with a learned potential, and not DFT (89 atoms): 12 s on one shared H100.", "rev-vdW-DF2 force constants of an adsorbate by finite differences in our DFT code, 2 runs (89 atoms): 714 to 786 s each on 16 vCPUs (AMD EPYC)."]}